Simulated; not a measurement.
{"formula": "TiWO4", "space_group": "P2/m", "property": "lattice thermal conductivity", "of": {"temperature_K": 600}, "method": {"name": "the phonons' Boltzmann equation with three-phonon, four-phonon and isotope scattering but none by spins, and wave-like tunnelling between branches, on forces from r²SCAN+U", "program": "The DFT code, phono3py 4.13 and FourPhonon 1.3, with our own scripts for the force constants", "known_error": "Our test against measurement left out runs that failed such a check."}, "notes": ["The crystal is taken as perfectly ordered, and any mixing of its elements on one kind of site, as in a solid solution, would usually lower the conductivity, and greatly if their masses differ widely.", "An element's sites are numbered in the order in which the structure lists them.", "Wavevectors q are in the reciprocal axes of the conventional cell.", "The values leave out spin–orbit coupling.", "The remaining notes are on the crystal's structure and ground state.", "The gap in r²SCAN+U may be too narrow, but a U on Mo or W can also open a gap in a crystal that is really a metal.", "The magnetic orders were compared without spin–orbit coupling, which is strong on W, and can change which is lowest.", "r²SCAN+U can choose the wrong magnetic order, or give one to a crystal that really has none."], "caution": "Some of these results are doubtful; see the notes after them.", "values": {"conductivity_W_per_m_K": null}, "structure": {"cell": {"a": 4.703, "b": 2.992, "c": 14.124, "beta": 90.36}, "sites": [["Ti", "1a", 0, 0, 0], ["Ti", "2n", 0.4983, 0.5, 0.1593], ["W", "1h", 0.5, 0.5, 0.5], ["W", "2m", -0.0026, 0, 0.3257], ["O", "2m", 0.2824, 0, 0.4298], ["O", "2m", 0.304, 0, 0.7746], ["O", "2m", 0.315, 0, 0.0956], ["O", "2n", 0.1849, 0.5, 0.9354], ["O", "2n", 0.2157, 0.5, 0.6033], ["O", "2n", 0.212, 0.5, 0.2569]], "relaxed_in": "r²SCAN+U (U = 1.4 eV on Ti and 3 eV on W)", "starting_structure": "a calculated one from the Materials Project"}, "ground_state": {"method": "r²SCAN+U", "program": "dft", "energy_above_hull_meV_per_atom": 13, "magnetic_order": "antiferromagnetic"}, "notes_on_the_results": {"notes": ["Those differ slightly, which adds to the error of any difference between the runs, and can by itself fail a check.", "The conductivity isn't settled, since the fitted force constants miss the cubic forces by 26.0%, where the limit is 25%. That is a failure of the fit, which in a magnet or a metal can come of the electrons changing their state as the atoms move.", "Its phonons' widths are on average 8.5% of their frequencies, where we trust this perturbation theory only up to 8%. The solution itself came to 2.97 W/(m K), as a mean over directions. That and the figures below may be far off, and count as no values. In our tests, crystals that were too anharmonic mostly came out at 0.4 to 0.9 times their measured conductivities, but CuI at 4 times. The force constants were fitted to the forces in 40 randomly displaced supercells, with Born charges found by perturbation theory with PBEsol+U, on the crystal as relaxed in that, with a U of 6.2 eV on W.", "By direction, the solution came to 2.89 W/(m K) along a, 3.81 along b and 2.21 along c.", "The forces are those of the antiferromagnetic state that was calculated, at 0 K. Its spins or orbitals then have less symmetry than the crystal, so the fit averages the force constants over their domains, and misses the harmonic forces by 2.2%. Heat that the spins carry is left out, and so is their scattering of phonons. That scattering would lower the lattice's part, above all where the spins are disordered. In our test at 300 K, MnF₂, MnO and MnTe, and NiO and Fe₂O₃ with a U, came out at 0.7 to 1.4 times their measured conductivities, but Cr₂O₃ at 3.4 times.", "The heat capacity is 3.47 MJ/(m³ K). In displacements as large as classical thermal motion's, the cubic forces are 21% of the harmonic ones. The strongest bonds set that figure, which says little of a loosely held atom. Over all the modes, most of which carry little heat, the phonons' widths are on average 8.5% of their frequencies. Four-phonon collisions make 13% of the scattering of those that carry the heat.", "Half of the heat is carried by phonons below 82 cm⁻¹, and nine tenths below 338, in a spectrum that reaches 795. Half is carried by free paths of over 5.3 nm, in modes that hold 1.2% of the heat capacity. Half is carried by phonons that are faster than 2.9 km/s, and half by those that live longer than 2.1 ps. These medians follow whichever modes still carry the heat, so more scattering can raise them.", "By frequency, in steps of 50 cm⁻¹ from zero, the shares of the heat are 31, 26, 9, 11, 6, 5, 4, 2, 2 and 1%, with 4% above 500. By branch, counted from the lowest at each wavevector, the first 6 carry 24, 15, 13, 3, 2 and 3%, and the other 48 together 40%.", "These are the 8 modes with the largest shares of the heat on this mesh of 405 wavevectors, each with its number of equivalent wavevectors, its frequency, speed and lifetime, and their joint share: branch 1 at q = (1/9, 0, 0), ×2, 30 cm⁻¹, 3.6 km/s, 39 ps, 5.0%; branch 2 at q = (0, 1/15, 0), ×2, 28 cm⁻¹, 3.7 km/s, 32 ps, 4.0%; branch 1 at q = (0, 0, 1/3), ×2, 27 cm⁻¹, 3.0 km/s, 33 ps, 3.3%; branch 1 at q = (0, 1/15, 0), ×2, 26 cm⁻¹, 3.4 km/s, 29 ps, 3.1%; branch 3 at q = (1/9, 0, 0), ×2, 48 cm⁻¹, 5.6 km/s, 6.1 ps, 1.9%; branch 1 at q = (1/9, 1/15, −1/3), ×4, 37 cm⁻¹, 3.0 km/s, 13 ps, 1.8%; branch 3 at q = (0, 0, 1/3), ×2, 51 cm⁻¹, 5.8 km/s, 4.5 ps, 1.6%; branch 1 at q = (1/9, 1/15, 1/3), ×4, 38 cm⁻¹, 2.9 km/s, 12 ps, 1.5%. The modes nearest Γ also stand for the longer waves that the mesh misses, so their shares, and those of the lowest frequencies, depend on the mesh.", "It would be 12% higher without four-phonon scattering, the same with one isotope of each element, and the same by relaxation times, which treat every collision as resisting the flow. Tunnelling between modes gives 35% of it, or 1.0 W/(m K), which is left out of the shares of the heat above. Our own correction for the longest sound waves, which phono3py's mesh samples poorly, gives 9% of the conductivity. In grains of 100 nm, whose walls scatter every phonon, it is 2.64 W/(m K), or 89% as much. That includes 1.0 W/(m K) of tunnelling, which was calculated again with the walls' scattering added to the modes' widths. Of the heat in those grains, tunnelling aside, half is carried below 108 cm⁻¹ and nine tenths below 384, and the lowest three branches carry 43%. With tunnelling, the conductivity within such a grain is 2.50 W/(m K) along a, 3.46 along b and 1.97 along c. Tunnelling isn't calculated again for the mean values without four-phonon scattering and with one isotope of each element, but is held at 1.0 W/(m K).", "By the fitted force constants, the lowest optical mode at Γ is 74 cm⁻¹, moving the atoms mostly along b, with 73% of its kinetic energy on Ti (59% on Ti1 and 14% on Ti2) and 19% on W (14% on W1); and the lowest mode of the waves that double the cell, at q = (0, 0, 1/2), is 35 cm⁻¹, moving the atoms mostly along b, with 81% of its kinetic energy on W (48% on W2 and 33% on W1) and 15% on O. Under 40 cm⁻¹ the fit can be off by tens of cm⁻¹, and can hide a weak instability. A mode can be low because its atoms are heavy, so these shares needn't show which atom is held most loosely.", "At 600 K its phonons are strongly damped. Heat then also shifts their frequencies, which is left out, and can change the value by a third or more.", "A separate calculation of its harmonic spectrum, by frozen waves, found no imaginary mode at its own wavevectors.", "The remaining notes are on the crystal's structure and ground state.", "In its magnetic order, a distortion shifts atoms by up to 0.01 Å, which is averaged out in the structure that is given.", "A U works against bonds between atoms of Mo or W, and favours moments in their place. In this crystal, atoms of Mo or W have moments, and their polyhedra share edges or faces. Not all such neighbours really bond. But if these do, their moments, their couplings and the gap may be false, and a form with shorter bonds may be more stable. An oxide may also seem much more stable than it is: of 36 with such moments, the U lowered the energy above the hull in 28, and by over 100 meV per atom in 11."]}, "run_times": {"this_property": ["Drawing of randomly displaced supercells: 3 s on 4 vCPUs (Intel Xeon).", "r²SCAN+U single point, 43 runs (spin-polarised): from 75 s (144 atoms, 6 k-points) to 15 min (180 atoms, 12 k-points) on 16 vCPUs, summing to 3.0 h.", "r²SCAN+U single point, with its SCF unconverged (180 atoms, 6 k-points, spin-polarised): 2.4 h on 16 vCPUs (Intel Xeon).", "r²SCAN+U single point (180 atoms, 6 k-points, spin-polarised): 2.0 h on 32 vCPUs (Intel Xeon).", "PBEsol+U single point, 3 runs (36 atoms, spin-polarised): from 21 s (32 k-points) to 54 s (120 k-points) on 16 vCPUs (AMD EPYC), summing to 96 s.", "PBEsol+U search for the lowest filling of the orbitals (36 atoms, 9 k-points, spin-polarised, light settings): 3.5 min on 4 vCPUs (AMD EPYC).", "PBEsol+U relaxation (36 atoms, 32 k-points, spin-polarised, 9 steps): 48 s on 16 vCPUs (AMD EPYC).", "PBEsol+U single point with band energies, 2 runs (36 atoms, 120 k-points, spin-polarised): 59 s (bands at 14 k-points) and 1.9 min (bands at 134 k-points) on 16 vCPUs (AMD EPYC).", "PBEsol+U DFPT permittivity and Born charges with their ground state (36 atoms, 60 k-points, further k-points of its own for the field's response, spin-polarised): 5.8 min on 16 vCPUs (Intel Xeon).", "phono3py and FourPhonon, phonon Boltzmann transport with three-phonon scattering and randomly sampled four-phonon processes, after a fit of force constants to given forces (18 atoms, 405 three-phonon q-points): 7.1 min on 16 vCPUs (Intel Xeon).", "Together these used 155 vCPU-hours."]}}